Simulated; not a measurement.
{"formula": "Ag3ZnF6", "space_group": "P2_1/c", "property": "infrared spectrum", "method": {"name": "r²SCAN, from the harmonic vibrations at Γ and the Born charges, with those charges from Berry phases, and with the electronic permittivity in HSE06", "program": "dft", "known_error": "In our tests of r²SCAN on 200 measured infrared and Raman lines of 41 crystals, half of the frequencies were within 1.6% and nine in ten within 7%, soft ones worst, but no intensity was compared with a measurement; none of those tests was on a magnet."}, "notes": ["In our tests HSE06's electronic permittivity was 5% below the measured one in MnO, and 7 to 25% below PBEsol+U's in four oxides.", "By symmetry, the optical modes are 12Ag + 12Bg, seen in Raman spectra alone; and 17Au + 16Bu, seen in infrared spectra alone.", "Only a few kinds of bond are examined in naming a mode's motion, so it may also stretch others.", "The magnetic order has less symmetry than the atoms, and the modes are averaged over its domains, so any splitting that it causes is left out.", "The lines are at their harmonic, transverse frequencies. Stability away from Γ wasn't calculated. Intensities are areas, averaged over directions and for a mole of the formula as it's written. A relative one has the largest as 100, and is null where symmetry forbids the line. Brackets give the direction of the field that is absorbed. Only the main shares of the kinetic energy are given.", "The remaining notes are on the crystal's structure and ground state.", "r²SCAN can choose the wrong magnetic order, or give one to a crystal that really has none."], "caution": "Some of these results are doubtful; see the notes after them.", "structure": {"cell": {"a": 5.454, "b": 5.71, "c": 10.047, "beta": 119.99}, "sites": [["Ag", "2a", 0, 0, 0], ["Ag", "4e", 0.2711, 0.0609, 0.7555], ["Zn", "2d", 0.5, 0, 0.5], ["F", "4e", 0.1838, 0.035, 0.2884], ["F", "4e", 0.2596, 0.6974, 0.0635], ["F", "4e", 0.373, 0.203, 0.0629]], "relaxed_in": "r²SCAN", "starting_structure": "a calculated one from the Alexandria database"}, "values": {"infrared_active_lines": 33, "strongest_line_cm-1": 398, "its_intensity_km_per_mol": 359, "total_intensity_km_per_mol": 2118, "highest_polar_longitudinal_frequency_cm-1": 476, "lines": [{"frequency_cm-1": 37, "symmetry": "Au (∥ b)", "relative_intensity": 0, "raman_active": false, "kinetic_energy": "Ag 72%, F 16%"}, {"frequency_cm-1": 50, "symmetry": "Ag", "relative_intensity": null, "raman_active": true, "kinetic_energy": "Ag 84%, F 16%"}, {"frequency_cm-1": 60, "symmetry": "Bg", "relative_intensity": null, "raman_active": true, "kinetic_energy": "Ag 82%, F 18%"}, {"frequency_cm-1": 62, "symmetry": "Bu (⊥ b)", "relative_intensity": 2, "raman_active": false, "kinetic_energy": "Ag 47%, F 29%, Zn 24%"}, {"frequency_cm-1": 68, "symmetry": "Bu (⊥ b)", "relative_intensity": 0, "raman_active": false, "kinetic_energy": "Ag 85%"}, {"frequency_cm-1": 69, "symmetry": "Ag", "relative_intensity": null, "raman_active": true, "kinetic_energy": "Ag 81%, F 19%"}, {"frequency_cm-1": 70, "symmetry": "Au (∥ b)", "relative_intensity": 0, "raman_active": false, "kinetic_energy": "Ag 89%"}, {"frequency_cm-1": 75, "symmetry": "Bg", "relative_intensity": null, "raman_active": true, "kinetic_energy": "Ag 72%, F 28%"}, {"frequency_cm-1": 78, "symmetry": "Au (∥ b)", "relative_intensity": 0, "raman_active": false, "kinetic_energy": "Ag 81%"}, {"frequency_cm-1": 82, "symmetry": "Bu (⊥ b)", "relative_intensity": 4, "raman_active": false, "kinetic_energy": "Ag 81%"}, {"frequency_cm-1": 84, "symmetry": "Ag", "relative_intensity": null, "raman_active": true, "kinetic_energy": "F 62%, Ag 38%"}, {"frequency_cm-1": 90, "symmetry": "Au (∥ b)", "relative_intensity": 0, "raman_active": false, "kinetic_energy": "Ag 75%"}, {"frequency_cm-1": 94, "symmetry": "Bg", "relative_intensity": null, "raman_active": true, "kinetic_energy": "Ag 73%, F 27%"}, {"frequency_cm-1": 98, "symmetry": "Au (∥ b)", "relative_intensity": 1, "raman_active": false, "kinetic_energy": "Ag 72%"}, {"frequency_cm-1": 98, "symmetry": "Ag", "relative_intensity": null, "raman_active": true, "kinetic_energy": "Ag 66%, F 34%"}, {"frequency_cm-1": 100, "symmetry": "Bu (⊥ b)", "relative_intensity": 2, "raman_active": false, "kinetic_energy": "Ag 77%"}, {"frequency_cm-1": 104, "symmetry": "Bg", "relative_intensity": null, "raman_active": true, "kinetic_energy": "F 55%, Ag 45%"}, {"frequency_cm-1": 113, "symmetry": "Bg", "relative_intensity": null, "raman_active": true, "kinetic_energy": "F 92%"}, {"frequency_cm-1": 118, "symmetry": "Bu (⊥ b)", "relative_intensity": 32, "raman_active": false, "kinetic_energy": "F 47%, Ag 41%"}, {"frequency_cm-1": 124, "symmetry": "Ag", "relative_intensity": null, "raman_active": true, "kinetic_energy": "F 83%, Ag 17%"}, {"frequency_cm-1": 125, "symmetry": "Au (∥ b)", "relative_intensity": 0, "raman_active": false, "kinetic_energy": "F 53%, Zn 35%"}, {"frequency_cm-1": 136, "symmetry": "Au (∥ b)", "relative_intensity": 8, "raman_active": false, "kinetic_energy": "F 86%"}, {"frequency_cm-1": 149, "symmetry": "Au (∥ b)", "relative_intensity": 16, "raman_active": false, "kinetic_energy": "F 77%"}, {"frequency_cm-1": 149, "symmetry": "Bu (⊥ b)", "relative_intensity": 11, "raman_active": false, "kinetic_energy": "F 94%"}, {"frequency_cm-1": 155, "symmetry": "Bu (⊥ b)", "relative_intensity": 3, "raman_active": false, "kinetic_energy": "F 73%, Ag 17%"}, {"frequency_cm-1": 157, "symmetry": "Ag", "relative_intensity": null, "raman_active": true, "kinetic_energy": "F 97%"}, {"frequency_cm-1": 164, "symmetry": "Au (∥ b)", "relative_intensity": 37, "raman_active": false, "kinetic_energy": "F 76%, Ag 18%"}, {"frequency_cm-1": 171, "symmetry": "Bg", "relative_intensity": null, "raman_active": true, "kinetic_energy": "F 88%"}, {"frequency_cm-1": 178, "symmetry": "Bu (⊥ b)", "relative_intensity": 11, "raman_active": false, "kinetic_energy": "Zn 42%, F 33%, Ag 26%"}, {"frequency_cm-1": 185, "symmetry": "Bu (⊥ b)", "relative_intensity": 16, "raman_active": false, "kinetic_energy": "F 52%, Ag 26%, Zn 23%"}, {"frequency_cm-1": 186, "symmetry": "Au (∥ b)", "relative_intensity": 22, "raman_active": false, "kinetic_energy": "F 44%, Zn 38%, Ag 18%"}, {"frequency_cm-1": 195, "symmetry": "Bg", "relative_intensity": null, "raman_active": true, "kinetic_energy": "F 98%"}, {"frequency_cm-1": 196, "symmetry": "Au (∥ b)", "relative_intensity": 9, "raman_active": false, "kinetic_energy": "Zn 55%, Ag 28%, F 17%"}, {"frequency_cm-1": 197, "symmetry": "Bu (⊥ b)", "relative_intensity": 30, "raman_active": false, "kinetic_energy": "Zn 58%, F 25%, Ag 16%"}, {"frequency_cm-1": 217, "symmetry": "Ag", "relative_intensity": null, "raman_active": true, "kinetic_energy": "F 93%"}, {"frequency_cm-1": 218, "symmetry": "Ag", "relative_intensity": null, "raman_active": true, "kinetic_energy": "F 98%"}, {"frequency_cm-1": 226, "symmetry": "Au (∥ b)", "relative_intensity": 41, "raman_active": false, "kinetic_energy": "F 70%, Zn 26%"}, {"frequency_cm-1": 243, "symmetry": "Bu (⊥ b)", "relative_intensity": 32, "raman_active": false, "kinetic_energy": "F 60%, Zn 30%"}, {"frequency_cm-1": 248, "symmetry": "Ag", "relative_intensity": null, "raman_active": true, "kinetic_energy": "F 98%"}, {"frequency_cm-1": 248, "symmetry": "Bg", "relative_intensity": null, "raman_active": true, "kinetic_energy": "F 97%"}, {"frequency_cm-1": 250, "symmetry": "Au (∥ b)", "relative_intensity": 3, "raman_active": false, "kinetic_energy": "F 76%"}, {"frequency_cm-1": 258, "symmetry": "Bu (⊥ b)", "relative_intensity": 3, "raman_active": false, "kinetic_energy": "F 91%"}, {"frequency_cm-1": 264, "symmetry": "Bu (⊥ b)", "relative_intensity": 33, "raman_active": false, "kinetic_energy": "F 71%, Zn 17%"}, {"frequency_cm-1": 267, "symmetry": "Bg", "relative_intensity": null, "raman_active": true, "kinetic_energy": "F 97%"}, {"frequency_cm-1": 275, "symmetry": "Ag", "relative_intensity": null, "raman_active": true, "kinetic_energy": "F 99%", "motion": "stretches Zn–F"}, {"frequency_cm-1": 282, "symmetry": "Au (∥ b)", "relative_intensity": 0, "raman_active": false, "kinetic_energy": "F 73%, Zn 18%"}, {"frequency_cm-1": 282, "symmetry": "Bg", "relative_intensity": null, "raman_active": true, "kinetic_energy": "F 99%"}, {"frequency_cm-1": 289, "symmetry": "Ag", "relative_intensity": null, "raman_active": true, "kinetic_energy": "F 100%", "motion": "stretches Zn–F"}, {"frequency_cm-1": 316, "symmetry": "Bg", "relative_intensity": null, "raman_active": true, "kinetic_energy": "F 100%", "motion": "stretches Zn–F"}, {"frequency_cm-1": 398, "symmetry": "Bu (⊥ b)", "relative_intensity": 100, "raman_active": false, "kinetic_energy": "F 77%, Zn 22%", "motion": "stretches Zn–F"}, {"frequency_cm-1": 399, "symmetry": "Bu (⊥ b)", "relative_intensity": 13, "raman_active": false, "kinetic_energy": "F 85%", "motion": "stretches Zn–F"}, {"frequency_cm-1": 399, "symmetry": "Au (∥ b)", "relative_intensity": 81, "raman_active": false, "kinetic_energy": "F 86%", "motion": "stretches Zn–F"}, {"frequency_cm-1": 402, "symmetry": "Au (∥ b)", "relative_intensity": 0, "raman_active": false, "kinetic_energy": "F 73%, Zn 25%", "motion": "stretches Zn–F"}, {"frequency_cm-1": 417, "symmetry": "Bu (⊥ b)", "relative_intensity": 44, "raman_active": false, "kinetic_energy": "F 86%", "motion": "stretches Zn–F"}, {"frequency_cm-1": 419, "symmetry": "Au (∥ b)", "relative_intensity": 32, "raman_active": false, "kinetic_energy": "F 85%", "motion": "stretches Zn–F"}, {"frequency_cm-1": 432, "symmetry": "Bg", "relative_intensity": null, "raman_active": true, "kinetic_energy": "F 100%", "motion": "stretches Zn–F"}, {"frequency_cm-1": 437, "symmetry": "Ag", "relative_intensity": null, "raman_active": true, "kinetic_energy": "F 100%", "motion": "stretches Zn–F"}]}, "ground_state": {"method": "r²SCAN", "program": "dft", "energy_above_hull_meV_per_atom": 15, "magnetic_order": "antiferromagnetic"}, "notes_on_the_results": {"notes": ["The second strongest line, at 399 cm⁻¹, is 81% as strong as the strongest, so a small error could make them change places.", "The Born charges, as means over directions and each element's atoms, are 1.54 for Ag, 2.52 for Zn and −1.19 for F. A line's dipole needn't follow from the mean Born charges, since their principal values run from 1.08 to 2.63 for Ag, from 1.86 to 3.17 for Zn and from −1.97 to −0.34 for F.", "The remaining notes are on the crystal's structure and ground state.", "Without a U, the gap in r²SCAN of a compound with moments on an open d shell can be several times too narrow."]}, "run_times": {"this_property": ["r²SCAN finite-difference Γ-point phonons with their ground state (40 atoms, 84 k-points, spin-polarised): 52 min on 16 vCPUs (AMD EPYC).", "r²SCAN single point with Berry-phase polarisation, 61 runs (40 atoms, 140 k-points, spin-polarised): 60 s to 8.6 min each on 16 vCPUs, summing to 3.5 h.", "HSE06 single point (40 atoms, 20 k-points, spin-polarised): 82 s on 16 vCPUs (AMD EPYC).", "HSE06 DFPT permittivity and Born charges with their ground state (40 atoms, 20 k-points, spin-polarised): 2.2 h on 32 vCPUs (Intel Xeon).", "Together these used 142 vCPU-hours."]}}